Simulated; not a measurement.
{"formula": "Fe3Al3Si2", "space_group": "P-1", "property": "magnetic moments under pressure", "method": {"name": "r²SCAN, from cells of slightly less and more volume with the shape and atoms relaxed, at 0 K", "program": "dft", "known_error": "In our tests of r²SCAN on three strongly magnetic metals, the net moment's fall with pressure was within 12% of the measured one in two of them, but three times too small in YFe₂, and in 29 crystals whose d ln m/d ln V was 1 or more, another meta-GGA found no magnetic order in half, and typically differed by a factor of two in the rest."}, "notes": ["The remaining notes are on the crystal's structure and ground state.", "r²SCAN puts the magnetic metals Cr, Fe and Co too low in energy beside many of their compounds, so one that has been made can seem unstable, most of all where that element is among its competing phases.", "r²SCAN can give a metal moments that are too large, or that the real one lacks, and can choose the wrong order."], "structure": {"cell": {"a": 4.656, "b": 6.196, "c": 7.367, "alpha": 103.99, "beta": 99.92, "gamma": 97.73}, "sites": [["Fe", "2i", 0.0701, 0.3286, 0.4204], ["Fe", "2i", 0.1384, 0.3382, 0.0468], ["Fe", "2i", 0.2745, 0.9917, 0.2325], ["Al", "2i", 0.2183, 0.9564, 0.891], ["Al", "2i", 0.2813, 0.0531, 0.5704], ["Al", "2i", 0.4572, 0.6165, 0.6712], ["Si", "2i", 0.0465, 0.6459, 0.2747], ["Si", "2i", 0.4138, 0.6735, 0.0653]], "relaxed_in": "r²SCAN", "starting_structure": "a calculated one from the Alexandria database"}, "values": {"log_moment_slope_with_log_volume": 3.55, "hydrostatic_bulk_modulus_GPa": 148}, "ground_state": {"method": "r²SCAN", "program": "dft", "energy_above_hull_meV_per_atom": 95, "magnetic_order": "antiferromagnetic"}, "notes_on_the_results": {"notes": ["With 2% less and more volume (steps of 0.02 in ln V), and the shape and atoms relaxed, in the same magnetic order, the pressure changes by +3.11 and −2.80 GPa, which is a bulk modulus of 148 GPa. Each 1% of volume changes a by 0.36%, b by 0.33% and c by 0.33%, and the angles too.", "The integral of the spin density's size, which is 0.44 μB per atom, changes by −6.87% when squeezed and by +7.34% when stretched, so d ln m/d ln V is 3.55."]}, "run_times": {"this_property": ["r²SCAN relaxation in a fixed cell, 9 runs (32 atoms, 216 k-points, spin-polarised): from 2.9 min (1 step) to 11 min (6 steps) on 16 vCPUs, summing to 52 min."]}}